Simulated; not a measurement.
{"series": "Loss of X from NbX5 as a radical, in the gas", "what_changes": "the ligand X", "about": "These values are gathered from the members' own records, and the series may have further members that aren't given here. A pair of members is compared in the methods that have both. The methods disagree on it if two put it in opposite orders, each by more than any stated margin, and it's otherwise too close to tell if one is within that margin. Signs are counted likewise. A percentage is null where the mean size is within the margin. Agreement between methods doesn't show that they're right.", "quantities": [{"quantity": "the reaction's enthalpy at 298 K, in kJ/mol", "methods_and_checks": ["Single points, in Gaussian bases, on PBE0-D3(BJ) structures, with shared vibrational and spin–orbit terms. CCSD(T) is in a triple-zeta basis, with MP2's correction to quadruple zeta. A member may never have been made. The check that follows covers only the members that are marked as within it. On 30 measured transition metals' bond enthalpies (nearly all to F, Cl or methyl, and none of them to Zr or Hf), ωB97M-V is off by a mean of 18 kJ/mol (4.8%), and passes the marks that were set beforehand."], "members": [{"member": "NbH5 (X = H)", "ωB97M-V": 228.6, "PBE0-D3(BJ)": 225.6, "r²SCAN-D4": 235.0, "ωB97M(2)": 232.3, "CCSD(T)": 237.5}, {"member": "NbMe5 (X = Me)", "ωB97M-V": 187.3, "PBE0-D3(BJ)": 186.3, "r²SCAN-D4": 185.2, "ωB97M(2)": 198.4, "CCSD(T)": 198.4}, {"member": "NbEt5 (X = Et)", "ωB97M-V": 179.9, "PBE0-D3(BJ)": 172.7, "r²SCAN-D4": 171.4, "ωB97M(2)": 196.4, "CCSD(T)": 196.4}, {"member": "NbF5 (X = F)", "ωB97M-V": 509.4, "PBE0-D3(BJ)": 503.9, "r²SCAN-D4": 535.6, "ωB97M(2)": 515.5, "CCSD(T)": 511.8}, {"member": "NbCl5 (X = Cl)", "ωB97M-V": 267.1, "PBE0-D3(BJ)": 281.9, "r²SCAN-D4": 304.2, "ωB97M(2)": 281.7, "CCSD(T)": 274.9}, {"member": "NbBr5 (X = Br)", "note": "ωB97M-V's reaction energy is 27 kJ/mol below CCSD(T)'s 224 (both electronic), so the main value is unsure.", "ωB97M-V": 180.8, "PBE0-D3(BJ)": 210.6, "r²SCAN-D4": 229.9, "ωB97M(2)": 212.9, "CCSD(T)": 207.6}, {"member": "NbI5 (X = I)", "note": "ωB97M-V's reaction energy is 37 kJ/mol below CCSD(T)'s 159 (both electronic), so the main value is unsure.", "ωB97M-V": 93.6, "PBE0-D3(BJ)": 133.0, "r²SCAN-D4": 139.8, "ωB97M(2)": 138.0, "CCSD(T)": 131.1}, {"member": "Nb(NH2)5 (X = NH2, amido)", "ωB97M-V": 265.7, "PBE0-D3(BJ)": 261.8, "r²SCAN-D4": 274.0, "ωB97M(2)": 281.9, "CCSD(T)": 278.2}, {"member": "Nb(NMe2)5 (X = NMe2, dimethylamido)", "ωB97M-V": 206.8, "PBE0-D3(BJ)": 199.1, "r²SCAN-D4": 212.9, "ωB97M(2)": 232.8}, {"member": "Nb(NEtMe)5 (X = NEtMe, ethylmethylamido)", "ωB97M-V": 205.2, "PBE0-D3(BJ)": 194.0, "r²SCAN-D4": 207.4, "ωB97M(2)": 232.9}, {"member": "Nb(NEt2)5 (X = NEt2, diethylamido)", "ωB97M-V": 188.7, "PBE0-D3(BJ)": 175.2, "r²SCAN-D4": 188.9, "ωB97M(2)": 215.8}, {"member": "Nb(OH)5 (X = OH, hydroxo)", "ωB97M-V": 401.2, "PBE0-D3(BJ)": 396.1, "r²SCAN-D4": 416.8, "ωB97M(2)": 414.2, "CCSD(T)": 411.4}, {"member": "Nb(OMe)5 (X = OMe, methoxo)", "ωB97M-V": 366.7, "PBE0-D3(BJ)": 354.7, "r²SCAN-D4": 370.0, "ωB97M(2)": 385.4, "CCSD(T)": 388.0}, {"member": "Nb(OEt)5 (X = OEt, ethoxo)", "ωB97M-V": 368.9, "PBE0-D3(BJ)": 356.8, "r²SCAN-D4": 371.7, "ωB97M(2)": 389.3}, {"member": "Nb(OiPr)5 (X = OiPr, isopropoxo)", "ωB97M-V": 380.0, "PBE0-D3(BJ)": 368.4, "r²SCAN-D4": 379.5, "ωB97M(2)": 399.7}, {"member": "Nb(OtBu)5 (X = OtBu, tert-butoxo)", "ωB97M-V": 352.5, "PBE0-D3(BJ)": 338.5, "r²SCAN-D4": 346.2, "ωB97M(2)": 366.1}], "agreement": {"margin": 4.0, "all methods": {"on_each_member's_sign": {"agree": 16, "disagree": 0}, "on_each_pair's_order": {"agree": 107, "disagree": 5, "too_close_to_tell": 8}}, "PBE0-D3(BJ) against ωB97M-V": {"on_each_member's_sign": {"agree": 16, "disagree": 0}, "on_each_pair's_order": {"agree": 110, "disagree": 4, "too_close_to_tell": 6}, "mean_difference": -1.49, "mean_absolute_difference_as_percent_of_the_mean_size": 4.4, "mean_absolute_difference_in_changes_between_members_as_percent_of_their_mean_size": 12.3}, "r²SCAN-D4 against ωB97M-V": {"on_each_member's_sign": {"agree": 16, "disagree": 0}, "on_each_pair's_order": {"agree": 111, "disagree": 4, "too_close_to_tell": 5}, "mean_difference": 11.6, "mean_absolute_difference_as_percent_of_the_mean_size": 5.0, "mean_absolute_difference_in_changes_between_members_as_percent_of_their_mean_size": 15.7}, "ωB97M(2) against ωB97M-V": {"on_each_member's_sign": {"agree": 16, "disagree": 0}, "on_each_pair's_order": {"agree": 110, "disagree": 1, "too_close_to_tell": 9}, "mean_difference": 19.4, "mean_absolute_difference_as_percent_of_the_mean_size": 7.1, "mean_absolute_difference_in_changes_between_members_as_percent_of_their_mean_size": 9.2}, "CCSD(T) against ωB97M-V": {"on_each_member's_sign": {"agree": 10, "disagree": 0}, "on_each_pair's_order": {"agree": 41, "disagree": 1, "too_close_to_tell": 3}, "mean_difference": 15.5, "mean_absolute_difference_as_percent_of_the_mean_size": 5.8, "mean_absolute_difference_in_changes_between_members_as_percent_of_their_mean_size": 8.2}}}, {"quantity": "the length of the bond that breaks, in Å", "methods_and_checks": ["Relaxed in PBE0-D3(BJ), in the DFT code. On 33 measured gas-phase bond lengths, PBE0-D3(BJ) is off by a mean of 0.009 Å (0.5%), and passes the marks that were set beforehand."], "members": [{"member": "NbH5 (X = H)", "PBE0-D3(BJ)": 1.774}, {"member": "NbMe5 (X = Me)", "PBE0-D3(BJ)": 2.163}, {"member": "NbEt5 (X = Et)", "PBE0-D3(BJ)": 2.191}, {"member": "NbF5 (X = F)", "PBE0-D3(BJ)": 1.863}, {"member": "NbCl5 (X = Cl)", "PBE0-D3(BJ)": 2.312}, {"member": "NbBr5 (X = Br)", "PBE0-D3(BJ)": 2.469}, {"member": "NbI5 (X = I)", "PBE0-D3(BJ)": 2.694}, {"member": "Nb(NH2)5 (X = NH2, amido)", "PBE0-D3(BJ)": 2.02}, {"member": "Nb(NMe2)5 (X = NMe2, dimethylamido)", "PBE0-D3(BJ)": 2.04}, {"member": "Nb(NEtMe)5 (X = NEtMe, ethylmethylamido)", "PBE0-D3(BJ)": 2.043}, {"member": "Nb(NEt2)5 (X = NEt2, diethylamido)", "PBE0-D3(BJ)": 2.06}, {"member": "Nb(OH)5 (X = OH, hydroxo)", "PBE0-D3(BJ)": 1.946}, {"member": "Nb(OMe)5 (X = OMe, methoxo)", "PBE0-D3(BJ)": 1.914}, {"member": "Nb(OEt)5 (X = OEt, ethoxo)", "PBE0-D3(BJ)": 1.913}, {"member": "Nb(OiPr)5 (X = OiPr, isopropoxo)", "PBE0-D3(BJ)": 1.918}, {"member": "Nb(OtBu)5 (X = OtBu, tert-butoxo)", "PBE0-D3(BJ)": 1.921}]}]}